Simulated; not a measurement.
{"material": "amorphous Sc₀.₉Al₀.₁O₁.₅ on monolayer WSe₂", "family": "amorphous insulators on monolayer channels", "design": {"channel": "WSe2", "host": "Sc", "guest": "Al", "share": 0.1, "nitrogen": 0}, "what": "one periodic stack of amorphous Sc₀.₉Al₀.₁O₁.₅ and monolayer WSe₂, with two interfaces", "formula": "Al5Sc45W12H8O79Se24", "method": "A stack is periodic, with one perfect trigonal prismatic sheet of 12 formula units between the two faces of a film of the insulator. The film was melted and quenched alone by the learned potential PET-MAD, with every mass set to 25 u, and four hydrogens on each face, which extra anions balance (two H₂O in an oxide). Restraints kept it within 21 Å, the anions apart, and each hydrogen on an anion near its face. That potential, with D3's dispersion, laid the sheet on the film and set the stack's height. Then r²SCAN+rVV10 relaxed its atoms for up to about eight steps at Γ, and r²SCAN at one other k-point lined up the sheet and the film's middle by the potentials at their atoms. The insulator's edges are medians over 6 cells of the glass alone, which PET-MAD quenched and r²SCAN relaxed. They are from PBE0 with 1/ε∞ of exact exchange, in one snapshot of PET-MAD's zero-point and 300 K vibrations. The sheet is cut from the 2H crystal, as r²SCAN+rVV10 relaxes that. Its edges are the free sheet's in HSE06, each moved as spin–orbit coupling moves r²SCAN's. The code is our DFT code, but for the crystal, the spin–orbit shifts and the glass's ε∞, which are VASP's.", "check_against_measurements": {"summary": "This method failed its check, against 20 barriers for holes by photoemission on MoS₂ and WS₂ of one or more layers. A change of insulator was 1.31 eV off (root mean square), where 0.5 was allowed and predicting no change gives 1.28. The values were 1.0 eV off, and the worst, one each of TiO₂ and ZnO, 2.5 eV. Three changes of channel on silica were 0.95 eV off, against 0.57. Six conduction edges by internal photoemission were from 0.4 eV too low to 1.4 eV too high. These figures are from before hydrogen was tethered to the anions in the melt. The channel's gap, which the barrier for electrons subtracts, is unchecked, as are the density, the permittivity and the bonds.", "properties": {}}, "caveats": ["The barriers rest on the dipoles of the film's faces, which the potential and the assumed amount of hydrogen set, and the standard errors leave that out. The potential feels no long-range field, and nothing keeps a film unpolarised. So a stack's barriers are for the film's middle, between faces whose own can differ by 2 eV. An insulator that is grown on a sheet may meet it quite differently, and its screening of the sheet's gap isn't included.", "A stack has a gap if r²SCAN gives it over 0.3 eV at its one k-point. The others are averaged in, and the mean is unsound if they are the majority.", "By our own rule, a cell is partly crystallised if its cations' strongest Bragg peak is over half a perfect crystal's. Glassy ones have 0.15 to 0.4 of it, and some lie between.", "The hybrid's gaps of these glasses can miss those of real films by about 2 eV either way. Silica's is 9.9 eV against a measured 8.9 (Afanas'ev and Stesmans, 2000).", "The quick quench leaves defects in some films, such as molecules of water, or silicon with under four anions."], "this_stack": {"electron_barrier_ev": 2.225, "hole_barrier_ev": 1.972, "r2scan_gap_at_one_k_point_ev": 2.263}, "mean_of_all_stacks": {"electron_barrier_ev": 2.127, "hole_barrier_ev": 2.07, "percent_with_a_gap": 100.0}, "partly_crystallised": false, "strongest_bragg_peak_of_the_cations": 0.297, "closest_pair_across_without_hydrogen": {"atoms": "Se–O", "angstrom": 3.02}, "hydrogens_on_no_anion": 0, "oxygens_with_two_or_more_hydrogens": 0, "quench_ps": 14.1, "structure_from_learned_potential": {"lattice_angstrom": [[11.424, 0.0, 0.0], [-5.712, 9.894, 0.0], [0.0, 0.0, 24.145]], "sites_fractional": [["W", 0.1703, 0.6828, 0.0665], ["Se", 0.8378, 0.3507, 0.9977], ["Se", 0.8362, 0.3496, 0.1356], ["W", 0.3359, 0.0156, 0.066], ["Se", 0.0024, 0.6836, 0.9983], ["Se", 0.0033, 0.6833, 0.1353], ["W", 0.1703, 0.1824, 0.0664], ["Se", 0.8372, 0.8507, 0.9969], ["Se", 0.8362, 0.8501, 0.1354], ["W", 0.3381, 0.5155, 0.0672], ["Se", 0.0036, 0.1834, 0.9978], ["Se", 0.0035, 0.1824, 0.1355], ["W", 0.5042, 0.8516, 0.0657], ["Se", 0.1721, 0.5145, 0.9996], ["Se", 0.1712, 0.5165, 0.1357], ["W", 0.503, 0.3494, 0.0662], ["Se", 0.1696, 0.0161, 0.9972], ["Se", 0.1702, 0.0161, 0.1354], ["W", 0.6714, 0.6839, 0.0658], ["Se", 0.3369, 0.3496, 0.9976], ["Se", 0.3368, 0.3488, 0.1355], ["W", 0.8362, 0.0163, 0.0662], ["Se", 0.5033, 0.6826, 0.9975], ["Se", 0.5053, 0.6857, 0.1341], ["W", 0.67, 0.1829, 0.0661], ["Se", 0.3359, 0.8487, 0.997], ["Se", 0.3367, 0.8495, 0.1349], ["W", 0.8357, 0.5163, 0.0668], ["Se", 0.5033, 0.1827, 0.9972], ["Se", 0.5024, 0.1822, 0.1345], ["W", 0.0027, 0.8507, 0.0665], ["Se", 0.6701, 0.5159, 0.9973], ["Se", 0.6688, 0.5167, 0.1351], ["W", 0.0033, 0.3492, 0.0671], ["Se", 0.6706, 0.0173, 0.9968], ["Se", 0.67, 0.0169, 0.1352], ["O", 0.5904, 0.2473, 0.5254], ["Sc", 0.9204, 0.2762, 0.4769], ["O", 0.692, 0.9672, 0.7483], ["O", 0.7771, 0.8343, 0.6695], ["O", 0.5145, 0.1492, 0.7401], ["O", 0.0324, 0.1137, 0.5961], ["O", 0.615, 0.6415, 0.7677], ["Sc", 0.4324, 0.1577, 0.582], ["Sc", 0.2179, 0.5293, 0.4982], ["Sc", 0.5636, 0.5914, 0.4021], ["O", 0.4208, 0.7772, 0.7333], ["Sc", 0.5932, 0.7598, 0.7107], ["Sc", 0.5768, 0.3254, 0.6882], ["O", 0.2398, 0.7884, 0.6143], ["O", 0.7634, 0.9448, 0.3757], ["Sc", 0.7191, 0.2682, 0.3038], ["O", 0.3444, 0.8939, 0.8154], ["O", 0.6994, 0.9319, 0.5276], ["O", 0.8311, 0.4025, 0.4828], ["Sc", 0.9173, 0.5431, 0.862], ["Sc", 0.4897, 0.0047, 0.4011], ["O", 0.2754, 0.0536, 0.6332], ["O", 0.152, 0.3519, 0.3364], ["O", 0.1908, 0.0605, 0.8054], ["Sc", 0.2421, 0.0378, 0.4152], ["Sc", 0.5334, 0.752, 0.5027], ["Sc", 0.843, 0.927, 0.4446], ["Sc", 0.4064, 0.382, 0.4963], ["O", 0.1486, 0.3061, 0.8666], ["O", 0.1701, 0.345, 0.6567], ["O", 0.061, 0.4377, 0.4338], ["O", 0.8684, 0.2429, 0.344], ["Sc", 0.8331, 0.1752, 0.8011], ["O", 0.3011, 0.9188, 0.3741], ["O", 0.1635, 0.5942, 0.693], ["O", 0.8215, 0.2059, 0.5516], ["O", 0.6442, 0.0989, 0.8326], ["Sc", 0.9978, 0.5792, 0.4693], ["O", 0.0293, 0.591, 0.7923], ["Al", 0.7567, 0.0913, 0.3754], ["O", 0.4396, 0.4372, 0.3527], ["Sc", 0.7917, 0.6342, 0.7625], ["Sc", 0.8192, 0.6809, 0.6382], ["O", 0.1865, 0.8765, 0.7232], ["O", 0.3326, 0.3771, 0.7663], ["Al", 0.0937, 0.9471, 0.7523], ["Sc", 0.2289, 0.7333, 0.7621], ["Sc", 0.0298, 0.4328, 0.3466], ["O", 0.2468, 0.1429, 0.3461], ["Sc", 0.8318, 0.5553, 0.3412], ["O", 0.9322, 0.4047, 0.6345], ["O", 0.0864, 0.5801, 0.5425], ["O", 0.8799, 0.4522, 0.291], ["O", 0.736, 0.6665, 0.3469], ["O", 0.2182, 0.693, 0.4568], ["Sc", 0.6652, 0.0835, 0.6822], ["Sc", 0.3818, 0.7441, 0.639], ["O", 0.4851, 0.2614, 0.8371], ["O", 0.6803, 0.7301, 0.461], ["Sc", 0.9549, 0.4562, 0.7215], ["O", 0.6406, 0.5334, 0.6657], ["O", 0.2722, 0.5914, 0.8067], ["O", 0.4841, 0.6979, 0.3614], ["Sc", 0.1217, 0.2, 0.3818], ["O", 0.9643, 0.141, 0.4432], ["O", 0.2018, 0.9259, 0.4927], ["Sc", 0.145, 0.2119, 0.7891], ["O", 0.5045, 0.7602, 0.8542], ["O", 0.9571, 0.952, 0.5186], ["O", 0.2404, 0.2262, 0.4477], ["Sc", 0.5267, 0.9074, 0.8047], ["O", 0.6784, 0.3708, 0.3627], ["O", 0.0689, 0.3582, 0.7651], ["Sc", 0.445, 0.272, 0.3431], ["O", 0.944, 0.0907, 0.7956], ["O", 0.9145, 0.6947, 0.4821], ["Sc", 0.7235, 0.6053, 0.519], ["O", 0.89, 0.5827, 0.6972], ["O", 0.4829, 0.8915, 0.4692], ["Sc", 0.2527, 0.4776, 0.7183], ["O", 0.7543, 0.744, 0.5725], ["O", 0.206, 0.6008, 0.323], ["O", 0.0983, 0.3326, 0.5294], ["Sc", 0.8836, 0.9931, 0.7207], ["O", 0.0996, 0.5877, 0.8986], ["Sc", 0.6227, 0.0564, 0.5216], ["O", 0.9227, 0.8361, 0.7579], ["O", 0.0304, 0.9402, 0.4191], ["O", 0.5659, 0.8988, 0.6446], ["Sc", 0.7702, 0.3495, 0.5742], ["O", 0.4312, 0.5938, 0.663], ["Sc", 0.3721, 0.0777, 0.8001], ["O", 0.9998, 0.6127, 0.3823], ["Sc", 0.2048, 0.723, 0.3776], ["O", 0.0198, 0.791, 0.6234], ["O", 0.4195, 0.3174, 0.6475], ["O", 0.3699, 0.6914, 0.553], ["Al", 0.4929, 0.4939, 0.6296], ["O", 0.7028, 0.1399, 0.4403], ["O", 0.6123, 0.0677, 0.3367], ["O", 0.3802, 0.5283, 0.2408], ["O", 0.8192, 0.5432, 0.5793], ["Al", 0.1831, 0.8866, 0.649], ["O", 0.0962, 0.0818, 0.7112], ["Sc", 0.3317, 0.5226, 0.3168], ["Sc", 0.8274, 0.9399, 0.5884], ["O", 0.6237, 0.2244, 0.6323], ["Sc", 0.0328, 0.6119, 0.6166], ["O", 0.3943, 0.5452, 0.465], ["O", 0.7865, 0.2668, 0.7398], ["O", 0.8451, 0.1058, 0.6589], ["O", 0.5369, 0.2523, 0.2723], ["O", 0.6441, 0.4208, 0.7595], ["Sc", 0.1079, 0.1577, 0.5159], ["Sc", 0.2084, 0.1894, 0.6406], ["O", 0.5898, 0.4554, 0.4566], ["Sc", 0.0986, 0.4472, 0.8401], ["O", 0.518, 0.5079, 0.5576], ["Sc", 0.9925, 0.2689, 0.6122], ["O", 0.2975, 0.225, 0.5515], ["O", 0.768, 0.5645, 0.8417], ["Al", 0.0291, 0.8656, 0.4861], ["O", 0.4454, 0.9973, 0.5594], ["Sc", 0.5124, 0.4496, 0.8031], ["Sc", 0.6456, 0.3104, 0.4476], ["Sc", 0.6554, 0.2763, 0.8053], ["O", 0.4579, 0.1637, 0.4142], ["Sc", 0.2984, 0.8263, 0.5261], ["O", 0.8776, 0.3534, 0.8477], ["H", 0.4908, 0.21, 0.2383], ["H", 0.7679, 0.762, 0.3422], ["H", 0.5578, 0.7834, 0.3484], ["H", 0.4711, 0.5756, 0.2271], ["H", 0.5234, 0.7601, 0.893], ["H", 0.1779, 0.6769, 0.8994], ["H", 0.3589, 0.6446, 0.8275], ["H", 0.1289, 0.2564, 0.9008]]}, "structure_after_r2scan": {"lattice_angstrom": [[11.424, 0.0, 0.0], [-5.712, 9.894, 0.0], [0.0, 0.0, 24.145]], "sites_fractional": [["W", 0.1779, 0.6555, 0.0659], ["Se", 0.8442, 0.3227, 0.9975], ["Se", 0.8435, 0.3228, 0.136], ["W", 0.3435, 0.9887, 0.0658], ["Se", 0.0093, 0.6552, 0.9973], ["Se", 0.0112, 0.6566, 0.1349], ["W", 0.1781, 0.1565, 0.0663], ["Se", 0.8443, 0.8235, 0.9964], ["Se", 0.8444, 0.8233, 0.1351], ["W", 0.3442, 0.4895, 0.0668], ["Se", 0.0115, 0.1577, 0.9972], ["Se", 0.0109, 0.156, 0.1354], ["W", 0.5112, 0.8238, 0.0656], ["Se", 0.1778, 0.4881, 0.9976], ["Se", 0.1785, 0.4905, 0.1362], ["W", 0.5108, 0.3231, 0.0662], ["Se", 0.1779, 0.9903, 0.9966], ["Se", 0.1775, 0.9893, 0.1352], ["W", 0.6782, 0.6568, 0.0657], ["Se", 0.3445, 0.3235, 0.9972], ["Se", 0.3443, 0.323, 0.1358], ["W", 0.844, 0.9897, 0.0659], ["Se", 0.5105, 0.6558, 0.9968], ["Se", 0.5122, 0.6581, 0.1347], ["W", 0.6778, 0.1561, 0.0662], ["Se", 0.3439, 0.8225, 0.9966], ["Se", 0.3442, 0.8224, 0.135], ["W", 0.8428, 0.4888, 0.0666], ["Se", 0.5111, 0.1563, 0.9968], ["Se", 0.5101, 0.1553, 0.1347], ["W", 0.0107, 0.8237, 0.0658], ["Se", 0.6771, 0.489, 0.9969], ["Se", 0.677, 0.4901, 0.1356], ["W", 0.0112, 0.3237, 0.0669], ["Se", 0.6779, 0.9903, 0.9964], ["Se", 0.6775, 0.9893, 0.1351], ["O", 0.5786, 0.2465, 0.5267], ["Sc", 0.9048, 0.2757, 0.4804], ["O", 0.6684, 0.9661, 0.7504], ["O", 0.7477, 0.8323, 0.6771], ["O", 0.5111, 0.1619, 0.7453], ["O", 0.0019, 0.1047, 0.5963], ["O", 0.5878, 0.6405, 0.781], ["Sc", 0.4222, 0.1648, 0.585], ["Sc", 0.2049, 0.5232, 0.4976], ["Sc", 0.5889, 0.5924, 0.4003], ["O", 0.4245, 0.8181, 0.7113], ["Sc", 0.5689, 0.7486, 0.7202], ["Sc", 0.5653, 0.334, 0.6925], ["O", 0.2387, 0.7926, 0.6141], ["O", 0.7321, 0.9375, 0.3849], ["Sc", 0.7283, 0.2746, 0.3046], ["O", 0.3515, 0.9108, 0.8125], ["O", 0.6879, 0.9311, 0.5182], ["O", 0.8272, 0.4104, 0.4896], ["Sc", 0.966, 0.5673, 0.8643], ["Sc", 0.4926, 0.02, 0.3992], ["O", 0.2633, 0.0553, 0.6352], ["O", 0.1586, 0.354, 0.3453], ["O", 0.1754, 0.0625, 0.8033], ["Sc", 0.2408, 0.0402, 0.4108], ["Sc", 0.5013, 0.7481, 0.4802], ["Sc", 0.8121, 0.9306, 0.4569], ["Sc", 0.3992, 0.3779, 0.4955], ["O", 0.217, 0.3475, 0.8551], ["O", 0.1585, 0.3454, 0.6493], ["O", 0.0438, 0.4363, 0.4359], ["O", 0.8754, 0.2414, 0.3434], ["Sc", 0.8547, 0.2255, 0.8092], ["O", 0.3075, 0.9283, 0.3686], ["O", 0.1491, 0.598, 0.69], ["O", 0.8027, 0.2026, 0.5564], ["O", 0.6629, 0.1434, 0.8416], ["Sc", 0.9914, 0.584, 0.4665], ["O", 0.0635, 0.6068, 0.7931], ["Al", 0.7575, 0.0982, 0.3784], ["O", 0.4583, 0.4478, 0.3503], ["Sc", 0.7667, 0.6268, 0.7702], ["Sc", 0.8109, 0.6881, 0.6438], ["O", 0.1766, 0.881, 0.724], ["O", 0.3123, 0.3655, 0.7497], ["Al", 0.0751, 0.9436, 0.7519], ["Sc", 0.2458, 0.7547, 0.7535], ["Sc", 0.035, 0.4328, 0.349], ["O", 0.2494, 0.1526, 0.3437], ["Sc", 0.8451, 0.5637, 0.3361], ["O", 0.9232, 0.414, 0.6349], ["O", 0.093, 0.6062, 0.5382], ["O", 0.8914, 0.4544, 0.2892], ["O", 0.7546, 0.6808, 0.3464], ["O", 0.2279, 0.6885, 0.4516], ["Sc", 0.6505, 0.0868, 0.6837], ["Sc", 0.4076, 0.7793, 0.6266], ["O", 0.4614, 0.2698, 0.8414], ["O", 0.6663, 0.7241, 0.4642], ["Sc", 0.9527, 0.4766, 0.724], ["O", 0.6276, 0.5414, 0.67], ["O", 0.3155, 0.6153, 0.7886], ["O", 0.4854, 0.6999, 0.3797], ["Sc", 0.1052, 0.1827, 0.3836], ["O", 0.9489, 0.1413, 0.4446], ["O", 0.1842, 0.9077, 0.4811], ["Sc", 0.1321, 0.2133, 0.7818], ["O", 0.4984, 0.7932, 0.8569], ["O", 0.9581, 0.9524, 0.5118], ["O", 0.2279, 0.2184, 0.4486], ["Sc", 0.5444, 0.9571, 0.8132], ["O", 0.6953, 0.3849, 0.3638], ["O", 0.0711, 0.3709, 0.7634], ["Sc", 0.4456, 0.274, 0.3401], ["O", 0.9338, 0.1082, 0.7991], ["O", 0.8983, 0.6931, 0.4755], ["Sc", 0.7154, 0.6148, 0.5233], ["O", 0.8644, 0.5852, 0.7092], ["O", 0.4687, 0.9095, 0.4679], ["Sc", 0.2393, 0.4812, 0.7069], ["O", 0.7504, 0.7568, 0.5778], ["O", 0.2119, 0.6017, 0.3244], ["O", 0.0766, 0.3312, 0.5314], ["Sc", 0.8595, 0.9941, 0.7284], ["O", 0.167, 0.627, 0.8927], ["Sc", 0.6043, 0.0522, 0.5285], ["O", 0.9039, 0.8348, 0.7637], ["O", 0.0325, 0.9543, 0.4083], ["O", 0.5996, 0.9437, 0.6217], ["Sc", 0.7575, 0.3551, 0.577], ["O", 0.4262, 0.6062, 0.6597], ["Sc", 0.3609, 0.0895, 0.8013], ["O", 0.0067, 0.6214, 0.3804], ["Sc", 0.2112, 0.7314, 0.3752], ["O", 0.0127, 0.7845, 0.6299], ["O", 0.4102, 0.3186, 0.6466], ["O", 0.3738, 0.7036, 0.5457], ["Al", 0.4848, 0.4971, 0.6294], ["O", 0.7009, 0.1531, 0.4412], ["O", 0.6193, 0.0819, 0.3364], ["O", 0.3794, 0.5281, 0.2463], ["O", 0.8109, 0.5518, 0.5833], ["Al", 0.1791, 0.8877, 0.6498], ["O", 0.0714, 0.0767, 0.711], ["Sc", 0.3352, 0.5225, 0.3242], ["Sc", 0.7802, 0.9383, 0.5963], ["O", 0.6117, 0.2291, 0.6362], ["Sc", 0.0343, 0.6183, 0.6141], ["O", 0.3731, 0.5283, 0.4671], ["O", 0.787, 0.3059, 0.7526], ["O", 0.837, 0.1218, 0.6705], ["O", 0.5481, 0.2591, 0.2713], ["O", 0.6041, 0.4275, 0.7646], ["Sc", 0.0907, 0.1548, 0.5165], ["Sc", 0.1891, 0.1843, 0.6385], ["O", 0.5884, 0.4582, 0.4578], ["Sc", 0.1469, 0.482, 0.8335], ["O", 0.5145, 0.4998, 0.5584], ["Sc", 0.9725, 0.2665, 0.613], ["O", 0.2787, 0.2221, 0.5534], ["O", 0.7885, 0.5282, 0.8379], ["Al", 0.0157, 0.865, 0.4721], ["O", 0.4231, 0.996, 0.5614], ["Sc", 0.4562, 0.4371, 0.804], ["Sc", 0.6465, 0.3163, 0.4491], ["Sc", 0.6502, 0.3136, 0.8137], ["O", 0.4581, 0.1759, 0.4122], ["Sc", 0.2831, 0.8244, 0.5215], ["O", 0.9428, 0.3858, 0.8608], ["H", 0.5007, 0.2018, 0.2402], ["H", 0.7997, 0.7785, 0.349], ["H", 0.5619, 0.7853, 0.3661], ["H", 0.4553, 0.5172, 0.2371], ["H", 0.5509, 0.7684, 0.8801], ["H", 0.2466, 0.7144, 0.8874], ["H", 0.3897, 0.6747, 0.815], ["H", 0.1908, 0.3019, 0.8905]]}, "definitions": "The barrier for holes is the channel's valence edge less the insulator's, and that for electrons is the insulator's conduction edge less the channel's. By our own rule, the glass's valence edge passes over one filled level for every 20 anions, which in oxides usually puts it 0.2 to 0.7 eV under the highest, and with nitrogen can put it further. Its conduction edge passes over up to as many empty levels that are spread over fewer than ten atoms.", "run_times": ["r²SCAN and HSE06 on the channel in our DFT code, 2 runs (3 to 12 atoms): 24 to 45 s each on 16 vCPUs (AMD EPYC, Intel Xeon).", "melt, quench and vibrations of the glass with PET-MAD, 6 runs (105 atoms): 1,690 to 1,758 s each on 4 vCPUs (AMD EPYC).", "r²SCAN relaxation of the glass in our DFT code, 6 runs (105 atoms): 90 to 302 s each on 16 vCPUs (AMD EPYC, Intel Xeon).", "levels of the glass in our DFT code, once with HSE06 and twice with dielectric-dependent PBE0, 6 runs (105 atoms): 228 to 776 s each on 16 vCPUs (AMD EPYC, Intel Xeon).", "melt and quench of the film with PET-MAD, 16 runs (137 atoms): 1,445 to 3,512 s each on 4 vCPUs (AMD EPYC).", "relaxation of the sheet on the film with PET-MAD and D3, 16 runs (173 atoms): 386 to 1,202 s each on 4 vCPUs (AMD EPYC).", "r²SCAN+rVV10 relaxation of the stack in our DFT code, 16 runs (173 atoms): 85 to 208 s each on 16 vCPUs (AMD EPYC, Intel Xeon)."]}